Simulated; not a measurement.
{"formula": "MgPd5Au2", "space_group": "I4/mmm", "property": "orbital make-up of the electronic states", "method": {"name": "r²SCAN, with Löwdin's projections of the states", "program": "our DFT code", "known_error": "In our tests on 61 crystals, our DFT code and VASP agreed within 0.05 eV on a centre and 1 point on a share nine times in ten, but another choice of orbitals often changes a share by 10 to 60% of itself, and typically moves a centre by 0.1 eV, or by 0.3 for an early metal's d and 0.7 for a metal's p."}, "notes": ["Our DFT code projects the states on free atoms' orbitals, made orthogonal by Löwdin's method, and our own script averages over energy, so counts and shares are approximate.", "A shell's centre is the mean energy of the middle 80% of its filled states, over all its element's atoms, and its marks are the means around their 10% and 90% points. Its count includes its share of the bonds, so a formally empty shell has one too.", "Energies are from the Fermi level, and states are counted down to −12 eV. A shell may have gaps between its marks, so its centre is a mean and needn't be a level. Weight in a distant band can pull a mark far out, and the centre too.", "Densities of states are of both spins, and are converged to about 5%, except beside narrow peaks and in dips. Those at the Fermi level are averaged over about 0.1 eV, so beside a steep edge they take in its tail.", "The rest of the states lies in shells that aren't named, such as most elements' outer s, or in no orbital, as between the atoms. Most metals' empty p shells aren't projected on, so their neighbours' counts and shares take in part of that weight.", "These states are calculated without spin–orbit coupling, which would split Au 5d."], "values": {"filled_shells": {"Pd 4d": {"electrons_per_atom": 9.4, "centre_eV": -2.33, "lower_mark_eV": -4.7, "upper_mark_eV": -0.6}, "Au 5d": {"electrons_per_atom": 9.7, "centre_eV": -4.31, "lower_mark_eV": -5.5, "upper_mark_eV": -1.6}}, "states_at_the_fermi_level_per_eV_per_atom": 0.55, "mean_states_per_eV_per_atom_in_ranges_from_the_fermi_level": {"−1.5 to 0 eV": 1.4, "−0.3 to 0 eV": 0.81, "0 to 0.3 eV": 0.42, "0 to 1.5 eV": 0.31}, "shares_at_the_fermi_level_percent": {"Pd 4d": 78, "Au 5d": 5, "the rest": 18}, "states_at_the_fermi_level_per_eV_per_atom_of_its_element": {"Pd 4d": 0.68, "Au 5d": 0.1}}, "structure": {"cell": {"a": 5.623, "c": 7.91}, "sites": [["Mg", "2a", 0, 0, 0], ["Pd", "2b", 0, 0, 0.5], ["Pd", "8f", 0.25, 0.25, 0.25], ["Au", "4c", 0, 0.5, 0]], "relaxed_in": "r²SCAN", "starting_structure": "a calculated one from the Alexandria database"}, "ground_state": {"method": "r²SCAN", "program": "our DFT code", "energy_above_hull_meV_per_atom": 0, "magnetic_order": "none"}, "notes_on_the_results": {"notes": ["Within 1.5 eV of the Fermi level the density of states, per eV and atom and averaged over about 0.1 eV, is highest (1.85) at the lower end of that range. Within 1.5 eV of the Fermi level it is lowest (0.21) at the upper end of that range."]}, "run_times": {"this_property": ["Our DFT code, r²SCAN single point with density of states (8 atoms, 9×9×9 k-mesh, 17×17×17 k-mesh for the density of states): 21 s on 16 vCPUs (AMD EPYC)."]}}